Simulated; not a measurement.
{"formula": "Ag2Pt2O7", "space_group": "Fd-3m", "property": "Bader charges", "method": {"name": "r²SCAN, with Bader's analysis of the density", "program": "our DFT code", "known_error": "In our tests on over 100 crystals, our DFT code's and VASP's mean charges of an element differed by 0.01 e in the median, and by about 0.3 e at most, in perchlorates, where our DFT code's match a calculation with all the electrons."}, "notes": ["Sites are numbered by element in the order of the structure's list, and are given only where an element's atoms differ by 0.05 e or more.", "A Bader charge is not an oxidation state: in a salt it's usually smaller, and in an alloy it also counts how the atoms share the space.", "Our own script averages the atoms' charges, and gives any maximum of the density on a bond between two like atoms of a non-metal or metalloid to those atoms.", "Electrons between the atoms, as in an electride, count as an atom's unless the density has a maximum there.", "The values leave out spin–orbit coupling.", "The remaining notes are on the crystal's structure and ground state.", "Without a U, r²SCAN can turn an insulating oxide or halide with moments into a metal.", "r²SCAN can give a metal moments that are too large, or that the real one lacks, and can choose the wrong order."], "values": {"mean_charges_e": {"Ag": 1.1, "Pt": 1.84, "O": -0.84}, "charges_of_unlike_sites_e": {"O1": -0.79, "O2": -0.85}, "mean_basin_volumes_Å3": {"Ag": 14.2, "Pt": 11.9, "O": 10.7}}, "structure": {"origin_choice": 2, "cell": {"a": 10.053}, "sites": [["Ag", "16c", 0, 0, 0], ["Pt", "16d", 0.5, 0.5, 0.5], ["O", "8a", 0.125, 0.125, 0.125], ["O", "48f", 0.4179, 0.125, 0.125]], "relaxed_in": "r²SCAN", "starting_structure": "a calculated one from the Alexandria database"}, "ground_state": {"method": "r²SCAN", "program": "our DFT code", "energy_above_hull_meV_per_atom": 12, "magnetic_order": "ferromagnetic"}, "run_times": {"this_property": ["Our DFT code, r²SCAN single point with Bader charges (22 atoms, 7×7×7 k-mesh, spin-polarised): 21 s on 16 vCPUs (AMD EPYC)."]}}